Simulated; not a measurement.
{"stack_from_the_bottom_up": "Si-terminated CoSi2(111) | about 3 N atoms per nm² | Si-terminated CoSi2(111)", "subject": "The electrical resistance and the adhesion of a join that holds foreign atoms, such as an etch, a precursor or the air leaves, as at the floor of a via in a chip's wiring.", "series": ["Conductors on both sides of about 3 N atoms per nm² (what changes is the conductor)", "N between two crystals of Si-terminated CoSi2(111) (what changes is its amount)", "About 3 foreign atoms per nm² between two crystals of Si-terminated CoSi2(111) (what changes is their element)"], "method": {"structure": "Plane-wave PAW r²SCAN in our DFT code, at 0 K, with a smooth cutoff centred on 510 eV and no spin–orbit coupling. The slab has 122 atoms and 61 Å², with vacuum beyond it and a dipole correction. Its crystals share one plane lattice, at which each bulk was relaxed along the normal. Each lead's outer planes keep that bulk's spacing, and the upper ones move as one block. The rest was relaxed with 14 k-points in the plane and 0.2 eV of Gaussian smearing, without spin.", "search": "The learned potentials PET-MAD-XS and PET-MAD proposed forms, in 1,755 relaxations and short anneals. Those varied each crystal's translation and twin, the foreign atoms' places, those of a compound's unlike atoms, and the number of each lead's atoms at its face (by whole formula units), which come from or go to its bulk. The first, independent searches ended 0.00, 0.06, 0.06 and 0.09 J/m² over PET-MAD's lowest, and others went on from their forms, so a lower one may well exist. r²SCAN relaxed 12 forms, and the lowest that kept both leads' crystals whole is given. The faces, their orientation and the repeat were chosen, and the foreign atoms were kept at the join and from forming a gas's molecules, so their loss wasn't tried.", "resistance": "Landauer transmission at zero bias between two semi-infinite perfect crystals, from plane-wave PAW DFT in our DFT code, in r²SCAN, PBEsol and LAK (the meta-GGA of Lebeda, Aschebrock and Kümmel), all on one structure. The junction's potential comes from a slab of 212 atoms, with about 15 Å or more of each crystal, k-points that span 38 Å or more, a Gaussian smearing of 0.1 eV and no search for lower electronic states. Each crystal's potential comes from a bulk run of its own. The plane waves fade out smoothly around 510 eV in r²SCAN, 480 eV in PBEsol and 570 eV in LAK. The conductance per area, G, is averaged over the electrons' energies at 300 K, with the atoms at rest, and is summed over 82 inequivalent k-points in r²SCAN, on a fixed mesh of 16×10. With G₁ and G₂ the perfect crystals' ballistic conductances, the specific resistance is 1/G − (1/G₁ + 1/G₂)/2, a formula that takes the arriving electrons' directions to be randomised. 1 fΩ m² is 10⁻¹⁵ Ω m².", "adhesion": "The work of separation is the least that was found for a cut at the join, with the foreign atoms free to take any place on either face, so a fast crack may need more. The leads' atoms only relax after each such move, though that can rebuild a face. None comes from or goes to the bulk on parting, so the faces keep any vacancies of the join. The potentials relaxed 1,111 partings, and r²SCAN their best 6. Those came from two independent searches, whose works differed by 0.09 J/m² (2.8%). They tried other places for the foreign atoms only in cuts that ran among them or within about a plane of the nearest, though then from any depth, and only relaxed the other cuts. Each half keeps the stack's plane lattice, and was shaken and relaxed by r²SCAN, with no other search for reconstructions. The energies are single points with 28 k-points and 0.15 eV of smearing, extrapolated to none, each with a search for lower electronic states, which tries other magnetic orders in r²SCAN only. PBEsol and RPBE use r²SCAN's structures, scaled evenly to their own mean volume of the two leads."}, "checks_and_errors": {"resistance": "This method missed its lab check. On sharp joins of 27 pairs of elemental metals, the main method differed from the resistances measured in cold, mostly sputtered multilayers by a factor of 1.8 on average, with 16 too high, and several off by over threefold. A magnet counted by a quarter of the sum of its two spins' resistances. Without the 4 pairs that mix most in those samples the mean factor was 1.6. Where two pairs' measurements differ by over 75%, it ordered them rightly 83% of the time. Through a layer of h-BN it was many orders of magnitude under the one measurement, whose transferred sheet may not have been in clean contact. We found no usable measurement for a conducting liner, a residue or a compound's join. As a second code, SIESTA with TBtrans repeated 88 of our smaller junctions in PBEsol, on the same structures and by the same formula. Of those, 53 had a liner or residue, and 81 were drawn at random. It gave no result on 2 more. It hadn't finished 2 more. Our DFT code's whole resistance differed from SIESTA's by a median 1.9%, and by at most 17%.", "adhesion": "Works of adhesion missed our lab check, on 12 similar pairs, nearly all with Cu. Clean cells at 0 K differed from the measurements, most of which were made hot, by 99% of their size on average (10 too high).", "our_tests_of_these_stacks": "In 12 stacks, longer leads with refined k-points moved the resistance by under 4%, but by 9% through graphene. In eight, denser k-points moved the work by under 1%. The structure is far less sure. Nearly tied forms have differed twofold in resistance. In ten such joins a repeat of 1.6 to 2 times the area, with nearly the same amount, changed the resistance by a median 11% and by up to 33%. It changed the work by a median 11% and by up to 43%, except that the weakest join's doubled. Those changes include any misses of the searches. In 12 drawn at random, a search of twice the effort from another seed ended over 0.01 J/m² lower twice and higher twice, by up to 0.09 J/m² (about 4% of a typical work). ", "limits": "A join with foreign atoms is in the lowest form that was found with the conductors' faces free to rearrange, and not as a process would leave it. Leads of one conductor are aligned or twinned, so their clean join has no ordinary grain boundary and little or no resistance, whereas two conductors' has its own. The repeat is too small for wide islands. Semilocal functionals can make an oxide or a halide conduct too well."}, "layers_in_r²SCAN": {"lower CoSi2": {"crystal": "fluorite", "surface_cells": 5, "principal_strains_in_the_plane_percent": [0.0, 0.0], "strain_along_the_normal_percent": 0.0}, "N": {"atoms": {"N": 2}, "atoms_per_nm2": 3.3, "range_of_their_heights_A": 0.54}, "upper CoSi2": {"crystal": "fluorite", "surface_cells": 5, "principal_strains_in_the_plane_percent": [0.0, 0.0], "strain_along_the_normal_percent": 0.0, "least_angle_between_its_closest_rows_and_those_of_the_crystal_below_deg": 0, "orientation": "the lower lead's"}, "the_conductor's_atoms_at_the_join_beyond_two_perfect_faces": 0}, "resistance": {"by_method": {"r²SCAN": {"specific_resistance_fOhm_m2": 1.4, "conductance_per_fOhm_m2": 0.3828, "perfect_crystal's_ballistic_conductance_per_fOhm_m2": 0.828, "percent_of_channels_reflected": 53.8, "change_in_the_resistance_on_every_other_k_point_percent": 0.1}, "PBEsol": {"specific_resistance_fOhm_m2": 1.36, "conductance_per_fOhm_m2": 0.3917, "perfect_crystal's_ballistic_conductance_per_fOhm_m2": 0.836, "percent_of_channels_reflected": 53.2, "change_in_the_resistance_on_every_other_k_point_percent": 0.6}, "LAK": {"specific_resistance_fOhm_m2": 1.45, "conductance_per_fOhm_m2": 0.375, "perfect_crystal's_ballistic_conductance_per_fOhm_m2": 0.821, "percent_of_channels_reflected": 54.3, "change_in_the_resistance_on_every_other_k_point_percent": -0.3}}, "range_across_methods_as_percent_of_their_mean": 6.5, "what_it_adds_to_a_via_of_10_by_10_nm_in_r²SCAN_ohm": 14.0}, "adhesion": {"the weakest cut": {"work_of_separation_J_m2": {"r²SCAN": 3.09, "PBEsol": 3.19, "RPBE": 2.36}, "N_atoms_on_each_half": {"lower": 2, "upper": 0}, "outer_layers_of_each_relaxed_half_ending_at_its_face": {"lower": "6 Co + 5 Si (over 1.4 Å) / 10 Si + 4 Co + 2 N (over 2.2 Å)", "upper": "5 Co / 5 Si / 5 Si / 5 Co / 5 Si"}, "work_functions_of_the_parted_faces_in_r²SCAN_eV": {"lower half": 4.58, "upper half": 5.16}}}, "other_low_forms": [{"r²SCAN_energy_over_the_given_form_J_m2": 0.078, "r²SCAN_specific_resistance_fOhm_m2": 1.08, "doubts": ["Some of these results are doubtful; see the notes after them."], "notes_on_the_results": {"doubts": ["In r²SCAN: a crystal's potential in the slab strays from its bulk's by over 0.15 eV somewhere, so the slab may be too short."]}}, {"r²SCAN_energy_over_the_given_form_J_m2": 0.083, "r²SCAN_specific_resistance_fOhm_m2": 1.14, "doubts": ["Some of these results are doubtful; see the notes after them."], "notes_on_the_results": {"doubts": ["In r²SCAN: a crystal's potential in the slab strays from its bulk's by over 0.15 eV somewhere, so the slab may be too short."]}}], "with_copper_for_comparison": {"Cu(111) | about 3 N atoms per nm² | Cu(111)": {"specific_resistance_fOhm_m2": {"r²SCAN": 0.542, "PBEsol": 0.532, "LAK": 0.56}, "work_of_separation_J_m2": {"r²SCAN": 2.88, "PBEsol": 3.02, "RPBE": 1.98}}}, "bonds_and_charges_in_r²SCAN": {"N": {"its_atoms": {"N": {"atoms": 2, "mean_bader_charge_e": -2.31}}, "their_neighbours": {"N-N": {"shortest_A": 2.51}, "N-Si": {"shortest_A": 1.7, "within_2.18_A": {"for_each_atom": 3.5, "mean_A": 1.84}}, "N-Co": {"shortest_A": 2.05, "within_2.41_A": {"for_each_atom": 0.5, "mean_A": 2.05}}}, "the_leads'_atoms_within_its_range_of_heights": {"Co": {"atoms": 4, "mean_bader_charge_e": -1.05}}, "the_leads'_atoms_that_it_touches_beyond_that_range": {"Si": {"atoms": 6, "mean_bader_charge_e": 1.2}}}, "the leads' deeper relaxed planes": {"lower CoSi2": {"Co": {"atoms": 6, "mean_bader_charge_e": -1.01}, "Si": {"atoms": 12, "mean_bader_charge_e": 0.55}}, "upper CoSi2": {"Si": {"atoms": 15, "mean_bader_charge_e": 0.57}, "Co": {"atoms": 5, "mean_bader_charge_e": -1.17}}}, "net_bader_charge_e_per_nm2": {"N": -7.5}}, "notes": ["From the bottom up, the repeat's layers of atoms around the N are 5 Si / 5 Co + 5 Si (over 0.8 Å) / 1 Co / 10 Si + 4 Co + 2 N (over 1.9 Å) / 5 Si / 5 Co / 5 Si, with 1.2, 1.2, 1.6, 2.3, 0.7 and 0.8 Å between their mean heights. The plane there that the fewest bonds between the leads' atoms cross has 118% as many as in the lower crystal, counting a bond as fading from 2.37 to 2.65 Å.", "In r²SCAN, PBEsol and LAK: a crystal's potential in the slab strays from its bulk's by over 0.15 eV somewhere, so the slab may be too short."], "structure": {"about": "The relaxed slab. Its first 30 atoms and its next 30 are perfect crystal, which the lower and the upper lead continue.", "cell_A": [[6.5102, 0.0, 0.0], [-3.2551, 9.3966, 0.0], [0.0, 0.0, 37.0]], "atoms_A": [["Si", 2.17, 7.517, 11.103], ["Si", 5.425, 1.879, 11.103], ["Si", -1.085, 5.638, 11.103], ["Si", 2.17, 0.0, 11.103], ["Si", 2.17, 3.759, 11.103], ["Co", 1.085, 5.638, 10.336], ["Co", 4.34, 0.0, 10.336], ["Co", 4.34, 3.759, 10.336], ["Co", -2.17, 7.517, 10.336], ["Co", 1.085, 1.879, 10.336], ["Si", 3.255, 5.638, 9.569], ["Si", 0.0, 0.0, 9.569], ["Si", 0.0, 3.759, 9.569], ["Si", 0.0, 7.517, 9.569], ["Si", 3.255, 1.879, 9.569], ["Si", 4.34, 0.0, 8.034], ["Si", 4.34, 3.759, 8.034], ["Si", -2.17, 7.517, 8.034], ["Si", 1.085, 1.879, 8.034], ["Si", 1.085, 5.638, 8.034], ["Co", 0.0, 7.517, 7.267], ["Co", 3.255, 1.879, 7.267], ["Co", 3.255, 5.638, 7.267], ["Co", 0.0, 0.0, 7.267], ["Co", 0.0, 3.759, 7.267], ["Si", 2.17, 7.517, 6.5], ["Si", 5.425, 1.879, 6.5], ["Si", -1.085, 5.638, 6.5], ["Si", 2.17, 0.0, 6.5], ["Si", 2.17, 3.759, 6.5], ["Si", 2.477, 3.668, 24.992], ["Si", 2.477, 7.427, 24.992], ["Si", 5.732, 1.789, 24.992], ["Si", -0.778, 5.547, 24.992], ["Si", -0.778, 9.306, 24.992], ["Co", 0.307, 3.668, 25.759], ["Co", 0.307, 7.427, 25.759], ["Co", 3.562, 1.789, 25.759], ["Co", 3.562, 5.547, 25.759], ["Co", -2.948, 9.306, 25.759], ["Si", 1.392, 5.547, 26.527], ["Si", 1.392, 9.306, 26.527], ["Si", 4.647, 3.668, 26.527], ["Si", -1.863, 7.427, 26.527], ["Si", 1.392, 1.789, 26.527], ["Si", 3.562, 1.789, 28.061], ["Si", 3.562, 5.547, 28.061], ["Si", -2.948, 9.306, 28.061], ["Si", 0.307, 3.668, 28.061], ["Si", 0.307, 7.427, 28.061], ["Co", 1.392, 1.789, 28.828], ["Co", 1.392, 5.547, 28.828], ["Co", 1.392, 9.306, 28.828], ["Co", 4.647, 3.668, 28.828], ["Co", -1.863, 7.427, 28.828], ["Si", 2.477, 3.668, 29.596], ["Si", 2.477, 7.427, 29.596], ["Si", 5.732, 1.789, 29.596], ["Si", -0.778, 5.547, 29.596], ["Si", -0.778, 9.306, 29.596], ["Si", 4.756, 4.038, 17.544], ["Si", -1.891, 7.411, 17.329], ["Si", 1.043, 1.799, 17.351], ["Si", 1.306, 5.574, 17.301], ["Si", 1.594, 9.072, 17.403], ["Co", 1.201, 1.815, 14.982], ["Co", 3.503, 5.595, 16.442], ["Co", -2.824, 9.262, 16.472], ["Co", 0.138, 3.644, 16.504], ["Co", 0.262, 7.478, 16.517], ["Si", 4.895, 2.323, 15.787], ["Si", -0.829, 5.673, 15.716], ["Si", 2.655, 0.121, 15.871], ["Si", 2.129, 3.855, 15.61], ["Si", 2.408, 7.458, 15.698], ["Si", 3.25, 5.64, 14.091], ["Si", 3.244, 9.308, 14.192], ["Si", -0.035, 3.83, 14.139], ["Si", 0.05, 7.52, 14.187], ["Si", 3.261, 1.882, 13.875], ["Co", 2.117, 3.721, 13.405], ["Co", 2.171, 7.498, 13.389], ["Co", 5.434, 1.889, 13.614], ["Co", -1.093, 5.657, 13.419], ["Co", 2.189, 0.022, 13.496], ["Si", 4.348, 3.78, 12.612], ["Si", -2.146, 7.547, 12.64], ["Si", 1.013, 1.855, 12.57], ["Si", 1.08, 5.64, 12.617], ["Si", 1.107, 9.372, 12.626], ["Si", 0.279, 7.424, 18.863], ["Si", 3.617, 1.713, 18.771], ["Si", 3.497, 5.606, 18.888], ["Si", -2.915, 9.277, 18.86], ["Si", 0.327, 3.67, 18.9], ["Co", -1.869, 7.418, 19.622], ["Co", 1.459, 1.785, 19.509], ["Co", 1.358, 5.545, 19.605], ["Co", 1.437, 9.275, 19.636], ["Co", 4.617, 3.636, 19.626], ["Si", -0.742, 9.297, 20.385], ["Si", 2.467, 3.672, 20.408], ["Si", 2.472, 7.402, 20.43], ["Si", 5.764, 1.777, 20.384], ["Si", -0.803, 5.54, 20.423], ["Si", 1.382, 5.541, 21.93], ["Si", 1.398, 9.297, 21.939], ["Si", 4.642, 3.657, 21.938], ["Si", -1.865, 7.423, 21.937], ["Si", 1.407, 1.78, 21.884], ["Co", -0.787, 5.537, 22.699], ["Co", -0.777, 9.306, 22.682], ["Co", 2.466, 3.659, 22.691], ["Co", 2.475, 7.414, 22.703], ["Co", 5.751, 1.781, 22.674], ["Si", 0.299, 7.422, 23.455], ["Si", 3.57, 1.784, 23.445], ["Si", 3.554, 5.534, 23.457], ["Si", -2.945, 9.298, 23.454], ["Si", 0.303, 3.66, 23.453], ["N", 3.647, 3.558, 16.31], ["N", 3.997, 1.132, 16.846]]}, "run_times": ["r²SCAN relaxation of a bulk crystal, in our DFT code (3 atoms): 5 s on 8 vCPUs (AMD EPYC).", "r²SCAN relaxation of the bulk crystals on their common plane lattice, in our DFT code (3 atoms): 11 s on 8 vCPUs (AMD EPYC).", "search for the stack's forms with the learned potentials PET-MAD-XS and PET-MAD, 7 runs (122 atoms): 1,336 to 4,064 s each on 16 vCPUs (AMD EPYC, Intel Xeon).", "r²SCAN relaxation of the stack, in our DFT code, 12 runs (122 atoms): 202 to 874 s each on 16 vCPUs (AMD EPYC, Intel Xeon).", "r²SCAN single point, in our DFT code, 3 runs (122 atoms): 56 to 59 s each on one H100.", "search for the weakest cut with the learned potentials PET-MAD-XS and PET-MAD, 2 runs (122 atoms): 362 to 644 s each on 16 vCPUs (AMD EPYC).", "r²SCAN relaxation of one of the parted halves, in our DFT code, 12 runs (46 to 76 atoms): 45 to 346 s each on 16 vCPUs (AMD EPYC, Intel Xeon).", "r²SCAN single point, in our DFT code, 2 runs (60 to 62 atoms): 518 to 1,603 s each on 16 vCPUs (Intel Xeon).", "PBEsol relaxation of a bulk crystal, in our DFT code (3 atoms): 8 s on 8 vCPUs (AMD EPYC).", "PBEsol single point, in our DFT code, 2 runs (60 to 62 atoms): 169 to 379 s each on 16 vCPUs (AMD EPYC, Intel Xeon).", "RPBE relaxation of a bulk crystal, in our DFT code (3 atoms): 11 s on 8 vCPUs (AMD EPYC).", "RPBE single point, in our DFT code, 2 runs (60 to 62 atoms): 308 to 332 s each on 16 vCPUs (AMD EPYC).", "PBEsol single point, in our DFT code (122 atoms): 27 s on one H100.", "RPBE single point, in our DFT code (122 atoms): 33 s on one H100.", "r²SCAN transmission in our DFT code, 3 runs (212 atoms): 68 to 75 s each on one H100.", "PBEsol transmission in our DFT code (212 atoms): 69 s on one H100.", "LAK transmission in our DFT code (212 atoms): 82 s on one H100."]}